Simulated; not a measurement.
{"formula": "CsCdAsSe3", "space_group": "P2_1/c", "property": "point defect", "of": {"defect": "Cd vacancy"}, "method": {"name": "r²SCAN+rVV10 supercell at one k-point, searched from several starting structures in PBEsol, corrected for its size, and set against HSE06's band edges", "program": "VASP 6.6.1, with our DFT code for the band edges and the permittivity, and pydefect 0.10.1 for the correction"}, "notes": ["Charges from +2 to −2 were calculated, in a supercell of 48 atoms whose images lie 12.5 Å apart. There, at one mean-value k-point, away from Γ, VASP relaxed 36 defect structures with PBEsol, and then, with r²SCAN+rVV10, the best at each charge that the defect held. A relaxation stops, often at its first step in the second functional, once it is predicted to gain under 4 meV more in the first or 8 meV in the second, and that gain is counted. One that runs out of steps may have up to 50 meV left. The size correction (after Kumagai and Oba) uses a static permittivity of 6.5 to 10.5 by axis.", "The remaining notes are on the crystal's structure and ground state.", "The gap in r²SCAN+rVV10 is typically 20 to 30% too narrow, by our tests."], "caution": "Some of these results are doubtful; see the notes after them.", "structure": {"cell": {"a": 10.377, "b": 6.886, "c": 14.674, "beta": 132.18}, "sites": [["Cs", "4e", 0.1169, 0.207, 0.1818], ["Cd", "4e", 0.4818, 0.1714, 0.1425], ["As", "4e", 0.4027, 0.6441, 0.0321], ["Se", "4e", 0.2085, 0.1148, 0.4719], ["Se", "4e", 0.2535, 0.6848, 0.3446], ["Se", "4e", 0.3387, 0.6533, 0.6341]], "relaxed_in": "r²SCAN+rVV10", "starting_structure": "a measured one from the Crystallography Open Database"}, "values": {"host_band_gap_eV": 2.83, "stable_charges": [2, 0, -2], "transition_levels": [{"charges": "+2/0", "above_valence_band_eV": 0.46, "below_conduction_band_eV": 2.37}, {"charges": "0/-2", "above_valence_band_eV": 1.35, "below_conduction_band_eV": 1.48}], "formation_energy_with_fermi_level_at_valence_band_top_eV": {"+2": -0.02, "+1": 0.91, "0": 0.91, "-1": 2.57, "-2": 3.6}, "formation_energy_with_fermi_level_in_mid_gap_eV": 0.78, "growth_for_these_energies": {"favours_the_defect": "most", "chemical_potentials_from_elements_at_0_K_eV": {"Cd": -1.45}, "in_equilibrium_with": ["solid CsAsSe₃ from Alexandria"]}, "opposite_growth": {"chemical_potentials_from_elements_at_0_K_eV": {"Cd": -1.1}, "in_equilibrium_with": ["elemental As", "solid CdSe from the Materials Project", "solid Cs₂Cd₃Se₄ (structure by analogy)"], "adds_to_formation_energy_eV": 0.35}, "capture_of_a_carrier": {"charge_before": -1, "captures": "hole", "zero_phonon_line_eV": 1.66, "relaxation_energy_eV": 1.17, "mean_phonon_energy_meV": 7, "huang_rhys_factor": 175.9, "classical_barrier_to_nonradiative_capture_eV": 0.05, "emission_peak_if_radiative_eV": null, "emission_width_at_300_K_eV": null}}, "ground_state": {"method": "r²SCAN+rVV10", "program": "our DFT code", "energy_above_hull_meV_per_atom": 0, "magnetic_order": "none"}, "notes_on_the_results": {"notes": ["Aligned by the mean electrostatic potential, HSE06's valence-band top lies 0.26 eV below r²SCAN+rVV10's, and its conduction-band bottom 0.25 eV above r²SCAN+rVV10's, whose gap is 2.32 eV with the supercell's settings. Unless it is said below, a deep level stays put while those edges move, so its depth changes by that edge's shift.", "The level (+2/0) takes more than one electron at once (negative U), and there the charge +1 lies 0.47 eV higher. The level (0/−2) takes more than one electron at once (negative U), and there the charge −1 lies 0.31 eV higher.", "At a charge of −2, its 4 nearest Se (at first 2.63 to 2.73 Å away) move by up to 0.3 Å outwards and 0.4 Å inwards. At a charge of 0, one Se atom nearby moves 1.2 Å towards the site, and then has 1 Se at 2.35 Å and 1 As at 2.44 Å, while one other Se atom moves 1.0 Å towards the site. At a charge of +2, one Se atom nearby moves 3.4 Å, into the empty site, and then has 3 Se at 2.37 to 2.62 Å.", "At a charge of −1 the defect can capture a hole from the valence-band top, which frees 1.66 eV. The atoms then move, by 7.6 amu^½ Å in mass-weighted distance, and give 1.17 eV to phonons, so the emission peaks at 0.49 eV. Of that relaxation, 0.11 eV is the correction for the cell's size, mostly for the ions' polarisation beyond it. The motion and its forces are only those within the cell. By the forces that set off that motion, the phonons' mean energy is 7 meV, and so the Huang–Rhys factor is 176. That makes the band 0.21 eV wide at half its height in the cold, and 0.58 eV at 300 K. The two states' parabolas cross 0.05 eV up, which is the classical barrier to capture without light. Any error in HSE06's gap passes into these energies. This capture is at the level (0/−1), 1.66 eV above the valence-band top and 1.17 eV below the conduction-band bottom. That isn't among the levels above, since the state at a charge of −1 misses being stable by 0.31 eV where it comes nearest. In that state, with one unpaired electron and 89% of the atoms' spin on two Se, its 4 nearest Se (at first 2.63 to 2.73 Å away) move by 0.2 to 0.5 Å inwards. Stiff modes rule the phonons' mean energy, so the Huang–Rhys factor is a lower bound. By these energies so much of what the capture frees goes to phonons that it would hardly give light, so its peak and width are only for information. In our tests in GaN, this method's emission peaks were 0.15 to 0.9 eV too low.", "At a charge of +2 at least one starting structure didn't settle, or rearranged the whole cell, and is left out. At a charge of 0 or above, the vacancy's holes can bond the anions around it in many ways. So further starting structures brought those anions together, or moved one towards the empty site. The most promising new structures, if any, were also relaxed in r²SCAN+rVV10, and count where it finds them clearly lower. A still lower one isn't ruled out.", "With the Fermi level less than 0.01 eV above the valence-band top, or less than 1.03 eV below the conduction-band bottom, its energy is below zero, so it would form until it had pushed the Fermi level back.", "At a charge of +2 it has in effect become Se on Cd's site beside a vacancy of Se. No barrier to that change was calculated, so a plain vacancy may persist, with other levels. Only the nearest neighbours are listed, so longer bonds may be left out. HSE06 often makes so wide a gap too narrow, by a few tenths of an eV or, in the widest, by over 2 eV, so levels may lie further from one edge or both than is given, and one just inside the true gap may be missed. The edges' error also passes into the formation energies of charged states, and of those with a shallow or localised carrier."], "on_the_method": {"known_error": "This sort of defect wasn't checked systematically, but donors' levels deeper than 0.1 eV were 0.4 eV from measured ones on average, and anion vacancies' 0.6 eV; formation energies were 0.5 eV off for Schottky and Frenkel pairs, nearly all in halides, and a like calculation of neutral oxygen vacancies was 0.8 eV off."}}, "run_times": {"this_property": ["Our DFT code, r²SCAN single point (24 atoms, 18 k-points): 27 s on 4 vCPUs (AMD EPYC).", "Our DFT code, r²SCAN single point (24 atoms, 54 k-points): 19 s on 16 vCPUs (AMD EPYC).", "Our DFT code, r²SCAN single point with band energies, 4 runs (24 atoms): from 15 s (45 k-points, bands at 4 k-points) to 35 s (18 k-points, bands at 58 k-points) on 16 vCPUs, summing to 1.7 min.", "Our DFT code, HSE06 single point with band energies (24 atoms, 18 k-points, bands at 3 k-points): 6.3 min on 32 vCPUs (Intel Xeon).", "Our DFT code, r²SCAN DFPT Γ-point phonons, permittivity and Born charges with their ground state (24 atoms, 24 k-points, further k-points of its own for the field's response): 8.0 min on 16 vCPUs (Intel Xeon).", "pydefect, finite-size charge corrections, 33 runs: 1 to 3 s each on 4 vCPUs, summing to 72 s.", "Its runs, timed or not, include those on the perfect crystal, and any on an element, but not those behind its hull of competing phases."]}}